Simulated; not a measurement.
{"formula": "MgSnSb2", "space_group": "I-42d", "property": "point defect", "of": {"defect": "Sn on Sb's site"}, "method": {"name": "DD-RSH-CAM supercell at one k-point, with the atoms held where r²SCAN+rVV10 left them after a search in PBEsol, and corrected for its size", "program": "Our DFT code for the hybrid's energies, with VASP 6.6.1 for the search and the defect's orbitals, our DFT code for the band gap and the permittivities, and pydefect 0.10.1 for the correction", "known_error": "This sort of defect wasn't checked systematically, but donors' levels deeper than 0.1 eV were 0.4 eV from measured ones on average, and anion vacancies' 0.2 eV. Those checks against measurement, and any on this hybrid's levels in the notes, took its energies from VASP, and weren't repeated with our DFT code's, which are used here."}, "notes": ["Charges from +1 to −1 were calculated, in a supercell of 48 atoms whose images lie 12.2 Å apart. There, at one mean-value k-point, away from Γ, VASP relaxed ten defect structures with PBEsol, and then, with r²SCAN+rVV10, the best at each charge that the defect held. A relaxation stops, often at its first step in the second functional, once it is predicted to gain under 4 meV more in the first or 8 meV in the second, and that gain is counted. One that runs out of steps may have up to 50 meV left. The size correction (after Kumagai and Oba) uses a static permittivity of 13.3 to 14.1 by axis.", "Only the nearest neighbours are listed, so longer bonds may be left out.", "The remaining notes are on the crystal's structure and ground state.", "Without spin–orbit coupling, a narrow gap in r²SCAN+rVV10 of a compound of Sb, Te, Hg or Tl can be too wide as well as too narrow.", "With spin–orbit coupling a gap in r²SCAN+rVV10 is usually too narrow, so it needn't be nearer the real one than the gap without."], "structure": {"cell": {"a": 6.538, "c": 12.842}, "sites": [["Mg", "4a", 0, 0, 0], ["Sn", "4b", 0, 0, 0.5], ["Sb", "8d", 0.249, 0.25, 0.125]], "relaxed_in": "r²SCAN+rVV10", "starting_structure": "a calculated one, made by putting other elements into a structure from the Materials Project or the Crystallography Open Database and relaxing it with the learned potential PET-OMat"}, "values": {"host_band_gap_eV": 1.12, "stable_charges": [0, -1], "transition_levels": [{"charges": "0/-1", "above_valence_band_eV": 0.43, "below_conduction_band_eV": 0.69}]}, "ground_state": {"method": "r²SCAN+rVV10", "program": "our DFT code", "energy_above_hull_meV_per_atom": 22, "magnetic_order": "none"}, "notes_on_the_results": {"notes": ["VASP then ran DD-RSH-CAM on three of the defect's structures and on the perfect cell, with the atoms held. Those are the states that were stable in r²SCAN or might become so, and the hybrid hasn't tested any other charge. The valence-band top is the perfect cell's highest level, moved by r²SCAN's step from its k-point to the true top, and the gap of 1.1 eV is DD-RSH-CAM's by our DFT code. These values leave out spin–orbit coupling, which narrows the ground state's gap by 0.18 eV. DD-RSH-CAM's share of exact exchange falls from 100% at short range to 8% at long range, which is the inverse of the crystal's electronic permittivity, and is half way between at 0.4 Å. Our DFT code then ran each of VASP's DD-RSH-CAM supercells again, with its own PAW files, starting from VASP's spins, and sought no other spin. The hybrid's energies and forces, the potentials for its size corrections and the perfect cell's levels are all our DFT code's. VASP's runs give only the shapes and heights of the defect's orbitals, which decide whether a state counts, and the atoms' shares of the spin.", "As the Fermi level rises through the gap, the defect's charge goes from 0 to −1. (0/−1) lies 0.43 eV above the valence-band top and 0.69 eV below the conduction-band bottom. No positive state was found to be stable in the gap (though the crossing (+1/0) lies only 0.08 eV inside the valence band).", "Counting from the valence-band top, the study from r²SCAN+rVV10's energies, in HSE06's gap of 1.0 eV, has (0/−1) at 0.39 eV. That puts (0/−1) 0.64 eV below HSE06's conduction-band bottom.", "At a charge of −1, it has 2 Mg at 2.77 Å and 2 Sn at 2.80 Å, where Sb had 2 Mg at 2.81 Å and 2 Sn at 2.82 Å. At a charge of 0, with one unpaired electron and 49% of the atoms' spin on one Sn, it has 2 Sn at 2.82 Å and 2 Mg at 2.82 to 2.89 Å, where Sb had 2 Mg at 2.81 Å and 2 Sn at 2.82 Å."]}, "run_times": {"this_property": ["Our DFT code, r²SCAN DFPT permittivity and Born charges with their ground state (8 atoms, 75 k-points, further k-points of its own for the field's response): 1.8 min on 4 vCPUs (Intel Xeon 6975P-C).", "Our DFT code, RPA@r²SCAN dielectric matrix at one q-point with its ground state (8 atoms, 4 k-points, 1,145 empty bands, 150 eV screening cutoff): 41 s on 16 vCPUs (Intel Xeon).", "Our DFT code, DD-RSH-CAM single point (8 atoms, 75 k-points): 77 s on 16 vCPUs (Intel Xeon).", "Our DFT code, DD-RSH-CAM's screened stand-in single point with band energies (8 atoms, 75 k-points, bands at 2 k-points): 1.9 min on 16 vCPUs (Intel Xeon).", "Our DFT code, r²SCAN single point, 2 runs (8 atoms): 6 s (32 k-points) and 10 s (147 k-points) on 4 vCPUs.", "Our DFT code, r²SCAN single point with band energies, 3 runs (8 atoms, 75 k-points): from 5 s (bands at 4 k-points) to 23 s (bands at 61 k-points) on 4 vCPUs, summing to 37 s.", "Our DFT code, HSE06 single point with band energies (8 atoms, 75 k-points, bands at 2 k-points): 45 s on 16 vCPUs (AMD EPYC).", "Our DFT code, r²SCAN DFPT Γ-point phonons, permittivity and Born charges with their ground state (8 atoms, 75 k-points, further k-points of its own for the field's response): 1.9 min on 4 vCPUs (AMD EPYC 9R45).", "pydefect, finite-size charge corrections, 14 runs: 2 to 11 s each on 4 vCPUs, summing to 41 s.", "Our DFT code, DD-RSH-CAM single point of a supercell, 4 runs (48 atoms, 1 k-point): from 2.9 min to 13 min (both of those: spin-polarised) on 4 vCPUs (Intel Xeon), summing to 25 min.", "Its runs, timed or not, include those on the perfect crystal, and the semilocal search for the defect's structures."]}}